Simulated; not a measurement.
{"formula": "RbNaCuF6", "space_group": "Ima2", "property": "magnetic ground state among collinear orders", "method": {"name": "r²SCAN", "program": "dft", "known_error": "On oxides and halides that come out as metals without a U in our tests, it told rightly whether a magnet has a net moment or is an antiferromagnet in 25 of 44, and gave moments to 32 of 38 that have no magnetic order. Its competing phases and elements may have used any of our builds. Put on one zero, their energies agreed within 0.13 meV per atom in nine of ten, but about one magnetic run in fifty ended in another state."}, "notes": ["The moments are spins alone, and a site's is that within a sphere whose radius is about 0.4 of its atom's shortest bond.", "A label such as F1 counts that element's sites, in the structure's order.", "Without a U, r²SCAN can turn an insulating oxide or halide with moments into a metal.", "r²SCAN can give a metal moments that are too large, or that the real one lacks, and can choose the wrong order."], "caution": "Some of these results are doubtful; see the notes after them.", "structure": {"cell": {"a": 7.437, "b": 9.739, "c": 7.356}, "sites": [["Rb", "4b", 0.25, 0.1049, 0], ["Na", "4a", 0, 0, 0.4929], ["Cu", "4b", 0.25, 0.7491, 0.2443], ["F", "4b", 0.25, 0.1178, 0.4778], ["F", "4b", 0.25, 0.7005, 0.9941], ["F", "8c", 0.0802, 0.6202, 0.2774], ["F", "8c", 0.0799, 0.6226, 0.711]], "relaxed_in": "r²SCAN", "starting_structure": "a calculated one from the Alexandria database"}, "values": {"magnetic_order": "antiferromagnetic", "kind_of_order_is_decided_in_this_method": true, "net_moment_μB_per_formula_unit": 0.0, "site_moments_μB": {"Cu": [0.69, -0.69], "F1": [0.24, -0.24], "F3": [0.04, -0.04]}, "list_of_orders": [{"order": "the ground state's order (spins opposed in all of the Cu–Cu pairs at 3.68 Å and none at 6.13 Å)", "energy_meV_per_magnetic_atom": -112}, {"order": "spins opposed in all of the Cu–Cu pairs at 3.68 Å and all at 6.13 Å", "energy_meV_per_magnetic_atom": -73}, {"order": "spins opposed in none of the Cu–Cu pairs at 3.68 Å and all at 6.13 Å (0.2 μB on Cu)", "energy_meV_per_magnetic_atom": -23}, {"order": "parallel spins (0.3 μB on Cu) with another filling of the orbitals", "energy_meV_per_magnetic_atom": -8.0}, {"order": "parallel spins (0.3 μB on Cu)", "energy_meV_per_magnetic_atom": 0}]}, "ground_state": {"method": "r²SCAN", "program": "dft", "energy_above_hull_meV_per_atom": 56}, "notes_on_the_results": {"notes": ["By their coarse meshes of k-points, the list's energies can be several meV off.", "The crystal's relaxation began in space group Imma with 18 atoms in the primitive cell, and didn't keep that symmetry.", "Spins are opposed in all of the Cu–Cu pairs at 3.68 Å. The spins form alternating (001) layers, 3.7 Å apart. The pairs that F bridges at over 140° are Cu–F–Cu at 3.68 Å (151°), all opposed.", "This is the lowest state found from 20 collinear starts. The list's distances and energies, per Cu, are from rougher runs with fewer k-points, on one structure close to the final one. With the two compared states relaxed and with the full k-points, this state lies 52 meV per Cu below parallel spins."]}}